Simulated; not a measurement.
{"formula": "PtV2S6", "space_group": "C2/m", "property": "magnetic ground state among collinear orders", "method": {"name": "r²SCAN+rVV10", "program": "dft", "known_error": "On metals of V to Ni other than oxides and halides in our tests, it told rightly whether a magnet has a net moment or is an antiferromagnet in 82 of 96, made strong magnets' net moments 14% too large on average, and gave moments to 13 of 22 that have no magnetic order. Its competing phases and elements may have used any of our builds. Put on one zero, their energies agreed within 0.13 meV per atom in nine of ten, but about one magnetic run in fifty ended in another state."}, "notes": ["The moments are spins alone, and a site's is that within a sphere whose radius is about 0.4 of its atom's shortest bond.", "A label such as S1 counts that element's sites, in the structure's order.", "The values with spin–orbit coupling rest on a further run, with no atom moved and the spins started along c. All the others leave it out.", "Plain r²SCAN's moments in the antiferromagnetic metals that we tested were about right where the measured ones are large, but 1 to 2 μB too high where those are about 2 μB or less. Plain r²SCAN also gives moments, small or large, to many metals that have no magnetic order.", "Without a U, r²SCAN+rVV10 can turn an insulating sulfide or selenide with moments into a metal, as r²SCAN did GaV₄S₈ in our tests, though most such metals had no gap in HSE06 either."], "caution": "Some of these results are doubtful; see the notes after them.", "structure": {"cell": {"a": 12.336, "b": 3.363, "c": 8.059, "beta": 104.21}, "sites": [["Pt", "2a", 0, 0, 0], ["V", "4i", 0.3195, 0, 0.6447], ["S", "4i", 0.0372, 0, 0.3039], ["S", "4i", 0.3147, 0, 0.357], ["S", "4i", 0.3603, 0, 0.9573]], "relaxed_in": "r²SCAN+rVV10", "starting_structure": "a calculated one from the Alexandria database"}, "values": {"magnetic_order": "antiferromagnetic", "kind_of_order_is_decided_in_this_method": true, "net_moment_μB_per_formula_unit": 0.0, "site_moments_μB": {"V": [1.07, -1.07], "S1": [0.1, -0.1], "S2": [0.1, -0.1], "S3": [0.04, -0.04]}, "with_spin_orbit": {"sizes_of_spin_moments_μB": {"V": 1.07}}, "without_it_on_the_same_k_points": {"sizes_of_spin_moments_μB": {"V": 1.07}}, "list_of_orders": [{"order": "the ground state's order (spins opposed in none of the V–V pairs at 3.05 Å, none at 5.53 Å and all at 6.32 Å)", "energy_meV_per_magnetic_atom": -4.1}, {"order": "parallel spins", "energy_meV_per_magnetic_atom": 0}, {"order": "spins opposed in none of the V–V pairs at 3.05 Å, all at 5.53 Å and all at 6.32 Å", "energy_meV_per_magnetic_atom": 3.6}, {"order": "spins opposed in none of the V–V pairs at 3.05 Å, all at 5.53 Å and none at 6.32 Å", "energy_meV_per_magnetic_atom": 9.2}, {"order": "spins opposed in all of the V–V pairs at 3.05 Å, none at 5.53 Å and none at 6.32 Å", "energy_meV_per_magnetic_atom": 152}]}, "ground_state": {"method": "r²SCAN+rVV10", "program": "dft", "energy_above_hull_meV_per_atom": 50}, "notes_on_the_results": {"notes": ["By their coarse meshes of k-points, the list's energies can be several meV off.", "Spins are parallel out to 5.65 Å, and opposed in all of the V–V pairs at 6.33 Å and in none at 6.39 Å. The spins form (001) layers 2.3 to 5.6 Å apart, two up and two down.", "This is the lowest state found from 19 collinear starts. The list's distances and energies, per V, are from rougher runs with fewer k-points, on the structure relaxed from parallel spins. With the two compared states relaxed and with the full k-points, this state lies 4.1 meV per V below parallel spins. The list leaves out further states, from +63 up."]}}